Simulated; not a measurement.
{"formula": "LiNiMnO4", "space_group": "Imma", "property": "refractive index and optical absorption", "method": {"name": "r²SCAN+U by independent particles, moved to HSE06's gap, without excitons, local fields, phonons or spin–orbit coupling", "program": "dft", "known_error": "We have no test on magnets, and in our tests on 54 other crystals with direct gaps over 1.2 eV, it missed the refractive index measured below the gap by 3% on average."}, "notes": ["HSE06 can hold up moments and open a false gap in a compound that is really a metal, as many with one d electron or a mixed valence are.", "The onsets share the error of HSE06's gap. In our tests on 44 magnetic insulators of 3d metals, HSE06 missed the measured gap, mostly an edge of absorption, by 0.7 eV on average, and was usually too wide.", "Coordinates of k are in the reciprocal axes of the conventional cell.", "The remaining notes are on the crystal's structure and ground state.", "In our tests on oxides, the gap in r²SCAN with a U missed measured ones by 0.5 eV on average, and was about as often too wide as too narrow.", "r²SCAN+U can choose the wrong magnetic order, or give one to a crystal that really has none."], "caution": "Some of these results are doubtful; see the notes after them.", "structure": {"cell": {"a": 5.625, "b": 5.666, "c": 8.409}, "sites": [["Li", "4e", 0, 0.25, 0.6341], ["Ni", "4c", 0.25, 0.25, 0.25], ["Mn", "4a", 0, 0, 0], ["O", "8h", 0, 0.0279, 0.2271], ["O", "8i", 0.224, 0.25, -0.0002]], "relaxed_in": "r²SCAN+U (U = 2.4 eV on Ni and 1.7 eV on Mn)", "starting_structure": "a calculated one from the Materials Project"}, "values": {"refractive_index_at_long_wavelengths": 2.38, "electronic_permittivity": 5.65, "refractive_index_at_589_nm": 2.61, "refractive_index_at_589_nm_by_polarisation": {"along a": 2.66, "along b": 2.65, "along c": 2.52}, "birefringence_at_long_wavelengths": 0.183, "birefringence_at_589_nm": 0.132, "abbe_number": null, "onset_of_direct_absorption_at_1_per_μm_eV": 2.41, "onset_above_band_gap_eV": 0.4, "onset_of_direct_absorption_at_10_per_μm_eV": 2.51, "direct_absorption_at_589_nm_per_μm": 0, "efficiency_of_an_ideal_solar_cell_0.5_μm_thick_by_direct_absorption_percent": 11.3}, "ground_state": {"method": "r²SCAN+U", "program": "dft", "energy_above_hull_meV_per_atom": 10, "magnetic_order": "ferromagnetic"}, "notes_on_the_results": {"notes": ["Every transition is moved up by 1.61 eV, which makes the least direct gap 2.41 eV, as in HSE06. The band gap in HSE06 is 2.01 eV, and without phonons nothing is absorbed between the two.", "The transition across r²SCAN+U's least direct gap, at a point near k = (0.5, 0.31, 0.5), is forbidden or nearly so: its Kane energy 2|p|²/m is under 0.01 eV. The first transition at that point whose mean Kane energy is 1 eV or more lies 2.78 eV higher. But absorption is strong just above that gap, so the transition across the least direct gap doesn't describe the edge.", "The polarisations' onsets lie close together: their spread, from where one reaches 1 per μm to where all do, is 0.06 eV.", "Up to 9 eV, the mean ε₂, smoothed by 0.1 eV, has peaks of 2.8 at 2.7 eV, 3.7 at 3.9 eV, 8.8 at 5.4 eV and 6.5 at 7.2 eV.", "The mean index rises by 0.3899 from 656 to 486 nm, for an Abbe number of 4.1, which doesn't count, since the crystal absorbs at or near those wavelengths.", "Sunlight (AM1.5G) offers 14.4 mA/cm² above the band gap of 2.01 eV, of which a film 500 nm thick on a mirror, with no reflection at its front, absorbs 7.3 by direct transitions. With only the radiative loss of a perfect absorber with that gap, a film's efficiency would be 11.3%. With so indirect a gap a real film also absorbs with a phonon's help, as silicon does, and could be far more efficient. That is as uncertain as the absorption near the edge.", "The shift exceeds the gap that it corrects, so the strength of the absorption near the edge is uncertain. Where that absorption is strong, the index is uncertain too, even at long wavelengths. In a magnet one shift for all transitions is crude, and those within an ion's own shell, which colour many such crystals, are missing.", "The remaining notes are on the crystal's structure and ground state.", "The gap depends on the magnetic order: on the k-points of the final runs in r²SCAN+U, an order with opposed spins at +4.5 meV per Ni or Mn atom has a gap about 0.3 eV wider than the given order's."]}, "run_times": {"this_property": ["HSE06 single point with band energies (14 atoms, 48 k-points, bands at 5 k-points, spin-polarised): 20 s on 16 vCPUs (AMD EPYC).", "r²SCAN+U single point with independent-particle optics (14 atoms, 384 k-points, 118 bands, k·p interpolation between the k-points, spin-polarised): 29 s on 16 vCPUs (AMD EPYC).", "r²SCAN+U single point with independent-particle optics (14 atoms, 384 k-points, 1 k-point for the optics, 38 empty bands, spin-polarised): 18 s on 16 vCPUs (AMD EPYC).", "Together these used 18 vCPU-minutes."]}}